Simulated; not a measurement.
{"formula": "Sr2PbS3", "space_group": "Immm", "property": "effective masses", "method": {"name": "r²SCAN+rVV10 without spin–orbit coupling or phonons, as the bare bands' conductivity masses, averaged over each edge's carriers at 300 K", "program": "The DFT code and BoltzTraP2 26.3.1", "known_error": "Without spin–orbit coupling, masses in compounds of Tl, Pb, Bi, Po or At can be far off, and in our tests on two lead chalcogenides were about four times the measured ones or more."}, "notes": ["A carrier's mass is the harmonic mean over directions.", "The distance to the next band is the least at one k-point, among the states within 0.1 eV of the edge.", "Spin–orbit coupling on its heavy atoms can change the masses markedly.", "Coordinates of k are in the reciprocal axes of the conventional cell.", "The remaining notes are on the crystal's structure and ground state.", "The gap in r²SCAN+rVV10 is typically 20 to 30% too narrow, by our tests.", "With spin–orbit coupling a gap in r²SCAN+rVV10 is usually too narrow, so it needn't be nearer the real one than the gap without."], "values": {"electron_mass_mₑ": 0.27, "electron_masses_by_direction_mₑ": {"along b": 0.097, "along a": 1.9, "along c": 3.6}, "electron_density_of_states_mass_mₑ": 1.2, "effective_density_of_conduction_states_at_300_K_per_cm3": 3.1e+19, "conduction_bottom_at": "zone-boundary point k = (0.5, 0.5, 0)", "distance_to_the_next_conduction_band_eV": 0.3, "hole_mass_mₑ": 0.52, "hole_masses_by_direction_mₑ": {"along b": 0.19, "along c": 2.8, "along a": 6.4}, "hole_density_of_states_mass_mₑ": 2.0, "effective_density_of_valence_states_at_300_K_per_cm3": 7e+19, "valence_top_at": "zone-boundary point k = (0, 0.5, 0.5)", "distance_to_the_next_valence_band_eV": 0.89}, "structure": {"cell": {"a": 4.239, "b": 5.985, "c": 12.743}, "sites": [["Sr", "4i", 0, 0, 0.3345], ["Pb", "2a", 0, 0, 0], ["S", "2d", 0.5, 0, 0.5], ["S", "4j", 0.5, 0, 0.168]], "relaxed_in": "r²SCAN+rVV10", "starting_structure": "a calculated one from the Open Quantum Materials Database"}, "ground_state": {"method": "r²SCAN+rVV10", "program": "dft", "energy_above_hull_meV_per_atom": 9, "magnetic_order": "none"}, "run_times": {"this_property": ["r²SCAN+rVV10 single point with band energies (6 atoms, 72 k-points, bands at 65 k-points): 12 s on 4 vCPUs (Intel Xeon).", "r²SCAN+rVV10 single point with band energies, 5 runs (6 atoms, 72 k-points): from 4 s (bands at 258 k-points) to 16 s (bands at 320 k-points) on 16 vCPUs (Intel Xeon), summing to 40 s.", "BoltzTraP2, band interpolation and Boltzmann transport (6 atoms, 3 bands, 757 irreducible k-points): 32 s on 4 vCPUs (AMD EPYC).", "Together these used 14 vCPU-minutes."]}}